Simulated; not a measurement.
{"formula": "SrIn2Si2O8", "space_group": "P2_1/c", "property": "relaxed structure and formation energy", "method": {"name": "r²SCAN", "program": "dft", "known_error": "On oxides and halides in our tests, it missed measured formation enthalpies by 0.07 eV per atom and volumes by 1% on average. Its competing phases and elements may have used any of our builds. Put on one zero, their energies agreed within 0.13 meV per atom in nine of ten, but about one magnetic run in fifty ended in another state."}, "notes": ["The hull is built from a list of measured and predicted phases of these elements, in the same method. Most of those were relaxed by a learned potential and then loosely by DFT, which in a few left the potential's cell as it was.", "A label such as In1 counts that element's sites, in the structure's order.", "Our list of phases has no other structure of this formula, so none was compared.", "The gap in r²SCAN is typically 20 to 30% too narrow, by our tests."], "values": {"formation_energy_eV_per_atom": -2.604, "energy_above_hull_meV_per_atom": 72, "cohesive_energy_eV_per_atom": 5.58, "band_gap_eV": 3.25, "gap_is_direct": true, "least_direct_gap_eV": 3.25, "density_g_per_cm3": 4.25, "volume_Å3_per_atom": 15.06, "magnetic_order": "none", "dimensions_of_bonding": 3, "is_polar": false, "nearest_neighbours_Å": {"Si–O": 1.62, "In–O": 2.04, "Sr–O": 2.5}, "neighbours": {"Sr": "7 O (6 at 2.50 to 2.65 and 1 at 3.26 Å) [2 more O at 3.37 to 3.46 Å]", "In1": "5 O (4 at 2.05 to 2.10 and 1 at 2.45 Å)", "In2": "5 O at 2.04 to 2.35 Å", "Si1 and Si2": "4 O at 1.62 to 1.66 Å [SiO₄ tetrahedron, angles 100 to 114°]", "O1": "1 Si at 1.65 Å, 2 In at 2.08 and 2.45 Å and 1 Sr at 3.26 Å", "O2, O3, O4, O6, O7 and O8": "1 Si at 1.62 to 1.64 Å, 1 In at 2.04 to 2.11 Å (Si–O–In 100 to 125°) and 1 Sr at 2.50 to 2.65 Å", "O5": "1 Si at 1.66 Å and 2 In at 2.05 and 2.35 Å"}, "shortest_distances_of_other_pairs_Å": {"In–Si": 2.87, "In–In": 3.47, "Sr–Si": 3.49, "Sr–In": 3.58}, "lowest_mixture_of_other_formulas": [{"formula": "In2Si2O7", "space_group": "C2/m", "share_of_atoms": 0.423, "formation_energy_eV_per_atom": -2.511, "structure_is_from": "the Materials Project"}, {"formula": "SrSiO3", "space_group": "C2/c", "share_of_atoms": 0.385, "formation_energy_eV_per_atom": -3.271, "structure_is_from": "the Materials Project"}, {"formula": "In2O3", "space_group": "Ia-3", "share_of_atoms": 0.192, "formation_energy_eV_per_atom": -1.851, "structure_is_from": "the Materials Project"}], "energy_above_that_mixture_meV_per_atom": 72}, "structure": {"cell": {"a": 8.53, "b": 9.529, "c": 9.653, "beta": 93.48}, "sites": [["Sr", "4e", 0.251, 0.071, 0.0914], ["In", "4e", 0.0787, 0.6651, 0.0334], ["In", "4e", 0.4154, 0.0573, 0.7037], ["Si", "4e", 0.0472, 0.1051, 0.7477], ["Si", "4e", 0.4783, 0.7081, 0.0784], ["O", "4e", 0.037, 0.0157, 0.3541], ["O", "4e", 0.0647, 0.6376, 0.6256], ["O", "4e", 0.0576, 0.2373, 0.6401], ["O", "4e", 0.2176, 0.0587, 0.817], ["O", "4e", 0.3136, 0.617, 0.0516], ["O", "4e", 0.4199, 0.2115, 0.5579], ["O", "4e", 0.4461, 0.6314, 0.6236], ["O", "4e", 0.4319, 0.1136, 0.3003]], "relaxed_in": "r²SCAN", "before_relaxation": {"source": "a calculated one from the Open Quantum Materials Database", "space_group": "P2_1/c", "cell": {"a": 8.427, "b": 9.683, "c": 9.334, "beta": 91.91}, "sites": [["Sr", "4e", 0.2435, 0.072, 0.0972], ["In", "4e", 0.0793, 0.6651, 0.032], ["In", "4e", 0.4213, 0.0597, 0.6999], ["Si", "4e", 0.0503, 0.098, 0.7553], ["Si", "4e", 0.4753, 0.7106, 0.0799], ["O", "4e", 0.0424, 0.0217, 0.3445], ["O", "4e", 0.0603, 0.6332, 0.6087], ["O", "4e", 0.0613, 0.2293, 0.6454], ["O", "4e", 0.2218, 0.0476, 0.8227], ["O", "4e", 0.3169, 0.6147, 0.0353], ["O", "4e", 0.404, 0.2148, 0.5526], ["O", "4e", 0.432, 0.633, 0.6277], ["O", "4e", 0.441, 0.118, 0.2915]]}}, "notes_on_the_results": {"notes": ["DFT reaches this structure both by itself and after a learned potential has taken the relaxation's first steps. No distortion of lower symmetry was looked for, except any that an order of spins or orbitals brings, so the crystal may be unstable against one.", "Through its 7 O, Sr shares edges with 1 In and 1 Si, and corners with 6 In and 5 Si. Through its 5 O, In1 shares edges with 1 In and 1 Si, and corners with 4 Sr, 1 In (In–O–In 122°) and 3 Si. Through its 5 O, In2 shares edges with 1 Sr and 1 Si, and corners with 2 Sr, 1 In (In–O–In 122°) and 3 Si. Through its 4 O, Si1 shares edges with 1 Sr and 1 In, and corners with 2 Sr and 3 In. Through its 4 O, Si2 shares an edge with 1 In, and corners with 3 Sr and 3 In.", "The formation energy is relative to fcc Sr (ferromagnetic in r²SCAN, unlike the real metal; the moments lower that metal by about 8 meV per Sr atom), tetragonal In, diamond Si and O₂ molecules.", "No moments survive from a start with parallel spins.", "The band gap is direct, at Γ. The valence bands are as high at the zone-boundary point k = (0.5, 0.5, 0), to within 0.01 eV. Here k is in the reciprocal axes of the conventional cell."]}, "run_times": {"relaxation_and_ground_state": ["The learned potential PET-MAD, first guess at the structure, which DFT may not use (52 atoms): 27 s on 4 vCPUs (AMD EPYC).", "r²SCAN single point, 3 runs (52 atoms): from 21 s (54 k-points) to 60 s (16 k-points, spin-polarised) on 16 vCPUs (Intel Xeon), summing to 1.7 min.", "r²SCAN relaxation, 2 runs (52 atoms, 6 steps): 10 s (8 k-points) and 24 s (16 k-points) on 16 vCPUs.", "r²SCAN single point with band energies, 2 runs (52 atoms, 16 k-points): 19 s (bands at 19 k-points) and 26 s (bands at 60 k-points) on 16 vCPUs (AMD EPYC).", "Together these used 51 vCPU-minutes."]}}